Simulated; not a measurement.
{"formula": "LaAu11Zn", "space_group": "C2/m", "property": "plasma frequency and Fermi velocity", "method": {"name": "r²SCAN", "program": "The DFT code and BoltzTraP2 26.3.1", "known_error": "In our tests on 28 metals, its plasma frequencies missed the measured ones by 13% in the median and were mostly too high, most of all in the magnets Fe and FeSn, at 1.7 and 2.6 times the measured."}, "notes": ["BoltzTraP2 interpolated the bands from 14638 irreducible k-points. The sums over the Fermi surface are at 300 K, without spin–orbit coupling. The plasma frequency is Drude's, unscreened. All electrons are taken to have one mean free path λ, which isn't calculated. Correlations that make electrons heavier are left out."], "values": {"plasma_frequency_eV": 4.49, "rms_fermi_velocity_1e5_m_per_s": 7.34, "resistivity_times_mean_free_path_1e-16_ohm_m2": 19.0, "lowest_plasma_frequency_eV": 3.65, "highest_plasma_frequency_eV": 5.16, "resistivity_times_mean_free_path_along_best_axis_1e-16_ohm_m2": 15.2, "resistivity_times_mean_free_path_along_worst_axis_1e-16_ohm_m2": 25.5}, "structure": {"cell": {"a": 5.517, "b": 13.342, "c": 7.136, "beta": 110.36}, "sites": [["La", "2a", 0, 0, 0], ["Au", "2c", 0, 0, 0.5], ["Au", "4e", 0.25, 0.25, 0], ["Au", "8j", 0.0895, 0.3945, 0.2202], ["Au", "8j", 0.1684, 0.1715, 0.3506], ["Zn", "2d", 0, 0.5, 0.5]], "relaxed_in": "r²SCAN", "starting_structure": "a calculated one from the Alexandria database"}, "ground_state": {"method": "r²SCAN", "program": "dft", "energy_above_hull_meV_per_atom": 16, "magnetic_order": "none"}, "notes_on_the_results": {"notes": ["The plasma frequency is 5.16 eV at 7° from c, 4.54 along b and 3.65 at 7° from the normal to the bc plane, with a root mean square of 4.49. On their own k-mesh, these sums have 0.27 states per eV and atom at the Fermi level.", "The resistivity times λ is 15.2 × 10⁻¹⁶ Ω m² at 5° from c, 18.8 along b and 25.5 at 5° from the normal to the bc plane, with a harmonic mean of 19.0."]}, "run_times": {"this_property": ["r²SCAN single point with band energies, 37 runs (13 atoms, 240 k-points): from 22 s (bands at 114 k-points) to 62 s (bands at 771 k-points) on 16 vCPUs, summing to 27 min.", "BoltzTraP2, band interpolation and Boltzmann transport, 4 runs (13 atoms): from 5 s (5 bands, 114 irreducible k-points) to 22 s (6 bands, 1,845 irreducible k-points) on 4 vCPUs (AMD EPYC), summing to 41 s.", "BoltzTraP2, band interpolation and Boltzmann transport, 2 runs (13 atoms, 6 bands): 84 s (5,392 irreducible k-points) and 14 min (14,638 irreducible k-points) on 32 vCPUs (AMD EPYC).", "Together these used 15 vCPU-hours."]}}